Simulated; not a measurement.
{"formula": "ScCo6Si6", "space_group": "P6/mmm", "property": "Bader charges", "method": {"name": "r²SCAN, with Bader's analysis of the density", "program": "our DFT code", "known_error": "In our tests on over 100 crystals, our DFT code's and VASP's mean charges of an element differed by 0.01 e in the median, and by about 0.3 e at most, in perchlorates, where our DFT code's match a calculation with all the electrons."}, "notes": ["Sites are numbered by element in the order of the structure's list, and are given only where an element's atoms differ by 0.05 e or more.", "A Bader charge is not an oxidation state: in a salt it's usually smaller, and in an alloy it also counts how the atoms share the space.", "Our own script averages the atoms' charges, and gives any maximum of the density on a bond between two like atoms of a non-metal or metalloid to those atoms.", "Electrons between the atoms, as in an electride, count as an atom's unless the density has a maximum there.", "The remaining notes are on the crystal's structure and ground state.", "r²SCAN puts the magnetic metals Cr, Fe and Co too low in energy beside many of their compounds, so one that has been made can seem unstable, most of all where that element is among its competing phases."], "structure": {"cell": {"a": 4.844, "c": 7.476}, "sites": [["Sc", "1a", 0, 0, 0], ["Co", "6i", 0.5, 0, 0.2503], ["Si", "2c", "1/3", "2/3", 0], ["Si", "2d", "1/3", "2/3", 0.5], ["Si", "2e", 0, 0, 0.3446]], "relaxed_in": "r²SCAN", "starting_structure": "a guess, made by putting other elements into another crystal's structure, and relaxing or resizing it with learned potentials"}, "values": {"mean_charges_e": {"Sc": 1.56, "Co": -0.45, "Si": 0.19}, "charges_of_unlike_sites_e": {"Si1": -0.01, "Si2": 0.5, "Si3": 0.07}, "mean_basin_volumes_Å3": {"Sc": 9.7, "Co": 11.3, "Si": 12.4}}, "ground_state": {"method": "r²SCAN", "program": "our DFT code", "energy_above_hull_meV_per_atom": 101, "magnetic_order": "none"}, "run_times": {"this_property": ["Our DFT code, r²SCAN single point with Bader charges (13 atoms, 700 k-points): 59 s on 4 vCPUs (Intel Xeon)."]}}